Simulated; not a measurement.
{"formula": "Sc11Ge10", "space_group": "I4/mmm", "property": "core-level shift in X-ray photoemission", "of": {"line": "Sc 2p", "reference": "scandium, in space group 194"}, "method": {"name": "r²SCAN without spin–orbit coupling, with a core electron lifted to the Fermi level on one atom in a supercell of 42 atoms, and the valence electrons relaxed (ΔSCF). Our own script subtracts the reference crystal's result", "program": "VASP 6.6.1", "known_error": "In our tests on 43 lines of metals it missed the measured shifts by 0.3 eV on average, and Pd's and Pt's in intermetallics were about 0.6 too high."}, "notes": ["The sites of Sc are numbered as the structure lists them, and a value without a site is the mean over its atoms.", "A positive shift is a higher binding energy than the reference's. The initial-state part is from the level's depth in the ground state, and the screening part is positive where the hole is screened less well than in the reference. Satellites, vibrations and surfaces are left out.", "The level's depth is from the crystal's own cell, and the screening part from two runs of the supercell with the same settings, with the hole and without. There the hole's atom is a species of its own, and the others may have softer PAW files.", "The reference was calculated at its measured structure."], "structure": {"cell": {"a": 10.276, "c": 15.308}, "sites": [["Sc", "4e", 0, 0, 0.3372], ["Sc", "8h", 0.1762, 0.1762, 0], ["Sc", "16n", 0, 0.2521, 0.1895], ["Sc", "16n", 0, 0.3282, 0.3984], ["Ge", "4d", 0, 0.5, 0.25], ["Ge", "4e", 0, 0, 0.1158], ["Ge", "8h", 0.3754, 0.3754, 0], ["Ge", "8i", 0.3564, 0, 0], ["Ge", "16m", 0.2069, 0.2069, 0.3213]], "relaxed_in": "r²SCAN", "starting_structure": "a calculated one from the Materials Project"}, "values": {"binding_energy_from_the_fermi_level_eV": 398.71, "binding_energy_shift_eV": 0.41, "initial_state_part_eV": 0.28, "screening_part_eV": 0.13, "binding_energy_from_the_fermi_level_by_site_eV": {"Sc1": 398.74, "Sc2": 398.9, "Sc3": 398.96, "Sc4": 398.35}, "binding_energy_shift_by_site_eV": {"Sc1": 0.44, "Sc2": 0.6, "Sc3": 0.66, "Sc4": 0.05}, "initial_state_part_by_site_eV": {"Sc1": 0.52, "Sc2": 0.42, "Sc3": 0.52, "Sc4": -0.1}, "screening_part_by_site_eV": {"Sc1": -0.08, "Sc2": 0.18, "Sc3": 0.14, "Sc4": 0.15}, "counted_from": "the Fermi level", "reference_counted_from": "the Fermi level"}, "ground_state": {"method": "r²SCAN", "program": "our DFT code", "energy_above_hull_meV_per_atom": 17, "magnetic_order": "none"}, "run_times": {"this_property": ["VASP, r²SCAN ground state with its core levels, 2 runs: 26 s (2 atoms, 5,200 k-points) and 34 min (42 atoms, 5×5×5 k-mesh) on 16 vCPUs (AMD EPYC).", "VASP, r²SCAN ΔSCF core-level binding energy from a ground state and a core-hole run, 5 runs: from 7.8 min to 15 min (both of those: 42 atoms, 3×3×3 k-mesh) on 16 vCPUs, summing to 54 min.", "Together these used 24 vCPU-hours.", "Its runs, timed or not, include those on its reference."]}}